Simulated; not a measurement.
{"formula": "Pd3P2S8", "space_group": "P-3m1", "property": "relaxed structure and ground state", "method": {"name": "r²SCAN0", "program": "dft", "in_general": "The crystal is relaxed with density functional theory in a plane-wave PAW code, using r²SCAN0, a hybrid of r²SCAN with a quarter of exact exchange, with spin. DFT starts from a learned potential's guess (PET-MAD or PET-OMat) where that lies near the starting structure, and from the starting structure too where the guess goes far. A few collinear magnetic orders are tried wherever a moment survives, and the relaxation keeps the starting symmetry unless such an order lowers it. All this is at 0 K, for perfectly ordered crystals, without zero-point energy, spin–orbit coupling, a Hubbard U or long-range dispersion forces. Here r²SCAN relaxes each crystal first and searches its magnetic orders. r²SCAN0 then relaxes it again on a coarser k-mesh, and its energy is corrected to the usual mesh by the change that r²SCAN shows between the two. In HSE06, where we tested it, that leaves an error of about 2 meV per atom in an insulator, and up to 20 in a metal. Where both functionals give a crystal no moments and a gap of over 0.15 eV, and r²SCAN shows that the coarser mesh displaces its structure, that is corrected in the same way."}, "values": {"volume_Å3_per_atom": 24.16, "density_g_per_cm3": 3.37, "formation_energy_eV_per_atom": -0.491, "band_gap_eV": 3.56, "least_direct_gap_eV": 3.71, "magnetic_order": "none"}, "structure": {"cell": {"a": 7.048, "c": 7.301}, "sites": [["Pd", "3e", 0.5, 0, 0], ["P", "2d", "1/3", "2/3", 0.3215], ["S", "2d", "1/3", "2/3", 0.5815], ["S", "6i", 0.1841, 0.8159, 0.1791]], "relaxed_in": "r²SCAN0", "starting_structure": "a measured one from the Crystallography Open Database", "before_relaxation": {"space_group": "P-3m1", "cell": {"a": 6.836, "c": 7.239}, "sites": [["Pd", "3e", 0.5, 0, 0], ["P", "2d", "1/3", "2/3", 0.3], ["S", "2d", "1/3", "2/3", 0.58], ["S", "6i", 0.174, 0.826, 0.177]]}}, "measured": ["Measured at an unlisted temperature: a = 6.836 Å and c = 7.239 Å (Bither et al., Journal of Solid State Chemistry 3, 300, 1971; COD 1527147). The relaxed volume is 7.2% larger. In the measured cell, the relaxed fractional coordinates put every atom within 0.16 Å of its measured place."], "notes_on_the_results": {"notes": ["Relaxed Pd₃P₂S₈: space group P-3m1, 13 atoms in the primitive cell, 24.16 Å³ per atom, 3.37 g/cm³", "Neighbours: Pd has 4 S at 2.34 Å [PdS₄ square, angles 85 to 95°]. P has 4 S (1 at 1.90 and 3 at 2.10 Å). S1 has 1 P at 1.90 Å. S2 has 1 P at 2.10 Å and 2 Pd at 2.34 Å. The shortest Pd–Pd distance is 3.52 Å.", "The strongest bonds, judged by their lengths, form layers, and the shortest contact between those is Pd–S at 3.67 Å.", "DFT ends in this structure both from the starting structure and from a learned potential's guess.", "Formation energy: −0.491 eV per atom, from fcc Pd (space group Fm-3m, ferromagnetic in the lowest state that our search found in r²SCAN0, unlike the real metal), black P (space group Cmce; measured enthalpies start from red P or else from white P, which lies higher) and orthorhombic S₈ (space group Fddd).", "Magnetism: no moments.", "r²SCAN had relaxed the crystal to 24.27 Å³ per atom.", "Band gap (r²SCAN0): 3.56 eV, indirect, from A to K. The least direct gap is 3.71 eV, at K. On this structure r²SCAN's gap is 1.80 eV, and its least direct gap is 1.89 eV."]}, "run_times": {"this_calculation": ["r²SCAN single point, 4 runs (13 atoms): from 4 s (18 k-points) to 8 s (48 k-points, spin-polarised) on 4 vCPUs (AMD EPYC), summing to 27 s.", "r²SCAN relaxation, 3 runs (13 atoms): from 11 s (18 k-points, 5 steps) to 14 s (3×3×3 k-mesh, 7 steps) on 4 vCPUs (AMD EPYC), summing to 38 s.", "r²SCAN relaxation (13 atoms, 135 k-points, 2 steps): 5 s on 16 vCPUs (AMD EPYC).", "r²SCAN0 relaxation (13 atoms, 18 k-points, 5 steps): 23 s on 16 vCPUs (AMD EPYC).", "r²SCAN single point with band energies, 2 runs (13 atoms, 48 k-points): 8 s (bands at 19 k-points) and 11 s (bands at 40 k-points) on 4 vCPUs (AMD EPYC).", "r²SCAN0 single point (13 atoms, 48 k-points): 11 s on 16 vCPUs (AMD EPYC).", "Together these used 16 vCPU-minutes."]}}